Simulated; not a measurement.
{"formula": "C4H11NO3S", "space_group": "P2_1/c", "property": "refractive index and optical absorption", "method": {"name": "r²SCAN+rVV10 by independent particles, moved to HSE06's gap, without excitons, local fields, phonons or spin–orbit coupling", "program": "dft", "known_error": "In our tests on three crystals of molecules or rare-gas atoms the refractive index was 6 to 9% too high, partly because their relaxed cells are denser than the measured ones."}, "notes": ["The onsets rest on HSE06's gap, which is too narrow in such crystals, and leave out excitons, which lower a real edge and so take back much of that error, or reverse it. In our two tests, that gap lay 0.3 and 0.4 eV above the measured edge of absorption.", "The remaining notes are on the crystal's structure and ground state.", "In a crystal of molecules, the gap in r²SCAN+rVV10 was typically 35 to 45% narrower than by G₀W₀ in our tests."], "values": {"refractive_index_at_long_wavelengths": 1.58, "electronic_permittivity": 2.49, "refractive_index_at_589_nm": 1.59, "refractive_index_at_589_nm_by_polarisation": {"at 29° from a": 1.58, "along b": 1.59, "at 30° from c": 1.59}, "birefringence_at_long_wavelengths": 0.013, "birefringence_at_589_nm": 0.013, "abbe_number": 76, "onset_of_direct_absorption_at_1_per_μm_eV": 7.89, "onset_above_band_gap_eV": 0.38, "onset_of_direct_absorption_at_10_per_μm_eV": 8.66, "direct_absorption_at_589_nm_per_μm": 0, "efficiency_of_an_ideal_solar_cell_0.5_μm_thick_by_direct_absorption_percent": 0.0}, "structure": {"cell": {"a": 5.234, "b": 14.609, "c": 8.641, "beta": 90.48}, "sites": [["C", "4e", 0.1589, 0.1214, 0.1517], ["C", "4e", 0.179, 0.5078, 0.8364], ["C", "4e", 0.282, 0.029, 0.1839], ["C", "4e", 0.2994, 0.5965, 0.891], ["H", "4e", 0.0282, 0.0169, 0.6734], ["H", "4e", 0.0449, 0.615, 0.3754], ["H", "4e", 0.034, 0.6765, 0.7721], ["H", "4e", 0.1803, 0.1665, 0.2522], ["H", "4e", 0.2116, 0.0438, 0.4262], ["H", "4e", 0.2338, 0.6145, 1.0066], ["H", "4e", 0.2433, 0.5184, 0.5885], ["H", "4e", 0.2905, 0.7342, 0.8432], ["H", "4e", 0.3111, 0.6703, 0.6816], ["H", "4e", 0.4897, 0.0365, 0.1921], ["H", "4e", 0.5074, 0.5931, 0.8922], ["O", "4e", 0.1722, 0.2271, 0.4964], ["O", "4e", 0.2411, 0.1309, 0.8523], ["O", "4e", 0.4285, 0.6867, 0.4754], ["N", "4e", 0.2287, 0.6748, 0.7893], ["S", "4e", 0.2922, 0.1827, -0.0054]], "relaxed_in": "r²SCAN+rVV10", "starting_structure": "a measured one from the Crystallography Open Database"}, "ground_state": {"method": "r²SCAN+rVV10", "program": "dft", "energy_above_hull_meV_per_atom": 95, "magnetic_order": "none"}, "notes_on_the_results": {"notes": ["Every transition is moved up by 1.27 eV, which makes the least direct gap 7.57 eV, as in HSE06. The band gap in HSE06 is 7.51 eV, and without phonons nothing is absorbed between the two.", "The transition across r²SCAN+rVV10's least direct gap, at Γ, is forbidden or nearly so: its Kane energy 2|p|²/m is under 0.01 eV. The first transition at that point whose mean Kane energy is 1 eV or more lies 0.90 eV higher.", "Direct absorption that is under 1 per μm, but can still matter in a thick piece, begins at the least direct gap of 7.57 eV.", "The polarisations' onsets lie close together: their spread, from where one reaches 1 per μm to where all do, is 0.06 eV.", "Up to 15 eV, the mean ε₂, smoothed by 0.1 eV, has a peak of 2.9 at 11.5 eV."]}, "run_times": {"this_property": ["HSE06 single point with band energies (80 atoms, 12 k-points, bands at 6 k-points): 34 s on 32 vCPUs (Intel Xeon).", "r²SCAN+rVV10 single point with independent-particle optics (80 atoms, 24 k-points, 295 bands, k·p interpolation between the k-points): 34 s on 16 vCPUs (AMD EPYC).", "r²SCAN+rVV10 single point with independent-particle optics (80 atoms, 24 k-points, 1 k-point for the optics, 130 empty bands): 20 s on 16 vCPUs (AMD EPYC).", "Together these used 33 vCPU-minutes."]}}